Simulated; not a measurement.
{"formula": "BaYMg2Au4", "space_group": "R-3m", "property": "orbital make-up of the electronic states", "method": {"name": "r²SCAN, with Löwdin's projections of the states", "program": "our DFT code", "known_error": "In our tests on 61 crystals, our DFT code and VASP agreed within 0.05 eV on a centre and 1 point on a share nine times in ten, but another choice of orbitals often changes a share by 10 to 60% of itself, and typically moves a centre by 0.1 eV, or by 0.3 for an early metal's d and 0.7 for a metal's p."}, "notes": ["Our DFT code projects the states on free atoms' orbitals, made orthogonal by Löwdin's method, and our own script averages over energy, so counts and shares are approximate.", "A shell's centre is the mean energy of the middle 80% of its filled states, over all its element's atoms, and its marks are the means around their 10% and 90% points. Its count includes its share of the bonds, so a formally empty shell has one too.", "Energies are from the Fermi level, and states are counted down to −12 eV, or −17 for Ba 5p and Y 4d. A shell may have gaps between its marks, so its centre is a mean and needn't be a level. Weight in a distant band can pull a mark far out, and the centre too.", "Densities of states are of both spins, and are converged to about 5%, except beside narrow peaks and in dips. Those at the Fermi level are averaged over about 0.1 eV, so beside a steep edge they take in its tail.", "The empty d shell of Ba is projected on for the shares, and not for the counts.", "The d shells of Ba and Y are wide enough to take in part of the neighbours' states, so their weight in the filled states and at the Fermi level can be too high.", "These states are calculated without spin–orbit coupling, which would split Au 5d and Ba 5p."], "caution": "Some of these results are doubtful; see the notes after them.", "structure": {"cell": {"a": 4.695, "c": 30.102}, "sites": [["Ba", "3a", 0, 0, 0], ["Y", "3b", 0, 0, 0.5], ["Mg", "6c", 0, 0, 0.2388], ["Au", "6c", 0, 0, 0.1168], ["Au", "6c", 0, 0, 0.4036]], "relaxed_in": "r²SCAN", "starting_structure": "a calculated one from the Alexandria database"}, "values": {"filled_shells": {"Ba 5p": {"electrons_per_atom": 6.0, "centre_eV": -13.92, "lower_mark_eV": -14.0, "upper_mark_eV": -13.8}, "Y 4d": {"electrons_per_atom": 2.4, "centre_eV": -2.83, "lower_mark_eV": -6.0, "upper_mark_eV": -0.3}, "Au 5d": {"electrons_per_atom": 9.8, "centre_eV": -4.94, "lower_mark_eV": -5.9, "upper_mark_eV": -4.0}}, "states_at_the_fermi_level_per_eV_per_atom": 0.49, "mean_states_per_eV_per_atom_in_ranges_from_the_fermi_level": {"−1.5 to 0 eV": 0.33, "−0.3 to 0 eV": 0.45, "0 to 0.3 eV": 0.6, "0 to 1.5 eV": 0.55}, "shares_at_the_fermi_level_percent": {"Y 4d": 23, "Ba 5d": 19, "Au 5d": 5, "the rest": 53}, "states_at_the_fermi_level_per_eV_per_atom_of_its_element": {"Ba 5d": 0.74, "Y 4d": 0.88, "Au 5d": 0.046}}, "ground_state": {"method": "r²SCAN", "program": "our DFT code", "energy_above_hull_meV_per_atom": 49, "magnetic_order": "none"}, "notes_on_the_results": {"notes": ["Within 1.5 eV of the Fermi level the density of states, per eV and atom and averaged over about 0.1 eV, is highest (0.71) at +0.90 eV. It stays above half of that from −0.62 to +1.23 eV. Within 1.5 eV of the Fermi level it is lowest (0.20) at −1.10 eV.", "The rest of the states lies in shells that aren't named, such as most elements' outer s, or in no orbital, as between the atoms. At the Fermi level it is so large that the named shells are a poor description. Most metals' empty p shells aren't projected on, so their neighbours' counts and shares take in part of that weight."]}, "run_times": {"this_property": ["Our DFT code, r²SCAN single point with density of states, 2 runs (8 atoms, 9×9×9 k-mesh, 16×16×16 k-mesh for the density of states): 34 to 35 s each on 16 vCPUs (AMD EPYC).", "Of these, the runs added for the analysis of the shells (methods run: r²SCAN) used 9.3 vCPU-minutes.", "Of these, the runs added for the analysis of the Fermi level (methods run: r²SCAN) used 9.1 vCPU-minutes.", "A calculation may also rest on runs that weren't added for it."]}}